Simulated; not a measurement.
{"formula": "LiGaSi2O6", "space_group": "C2/c", "property": "point defect", "of": {"defect": "O vacancy", "site": ["O", "8f", 0.133, 0.2616, 0.6707]}, "method": {"name": "r²SCAN supercell at one k-point, searched from several starting structures in PBEsol, corrected for its size, and set against HSE06's band edges", "program": "VASP 6.6.1, with our DFT code for the band edges and the permittivity, and pydefect 0.10.1 for the correction", "known_error": "Seven anion vacancies' levels were 0.6 eV from measured ones on average; formation energies were 0.5 eV off for Schottky and Frenkel pairs, nearly all in halides, and a like calculation of neutral oxygen vacancies was 0.8 eV off."}, "notes": ["The remaining notes are on the crystal's structure and ground state.", "The gap in r²SCAN is typically 20 to 30% too narrow, by our tests."], "caution": "Some of these results are doubtful; see the notes after them.", "structure": {"cell": {"a": 9.563, "b": 8.594, "c": 5.274, "beta": 110.34}, "sites": [["Li", "4e", 0, 0.243, 0.25], ["Ga", "4e", 0, 0.5987, 0.25], ["Si", "8f", 0.2026, 0.0912, 0.7383], ["O", "8f", 0.114, 0.4159, 0.1444], ["O", "8f", 0.133, 0.2616, 0.6707], ["O", "8f", 0.1432, -0.0034, 0.4537]], "relaxed_in": "r²SCAN", "starting_structure": "a measured one from the Crystallography Open Database"}, "values": {"host_band_gap_eV": 6.51, "stable_charges": [2, 0], "further_charges_may_be_stable": true, "transition_levels": [{"charges": "+2/0", "above_valence_band_eV": 3.65, "below_conduction_band_eV": 2.86}], "formation_energy_with_fermi_level_at_valence_band_top_eV": {"+2": -5.5, "+1": -0.96, "0": 1.8}, "formation_energy_with_fermi_level_in_mid_gap_eV": 1.01, "growth_for_these_energies": {"favours_the_defect": "most", "chemical_potentials_from_elements_at_0_K_eV": {"O": -3.62}, "in_equilibrium_with": ["the phases into which the crystal would decompose, in its place", "elemental Ga", "solid LiGaSiO₄ from the Materials Project", "solid Li₂Si₂O₅ from the Materials Project"]}, "opposite_growth": {"chemical_potentials_from_elements_at_0_K_eV": {"O": -1.1}, "in_equilibrium_with": ["the phases into which the crystal would decompose, in its place", "O₂ gas at 1000 K and 1 bar"], "adds_to_formation_energy_eV": 2.52}}, "ground_state": {"method": "r²SCAN", "program": "our DFT code", "energy_above_hull_meV_per_atom": 13, "magnetic_order": "none"}, "notes_on_the_results": {"notes": ["The perfect crystal gains by a distortion that a defect or a carrier set off in another calculation, so it is probably unstable at 0 K, and these numbers are for the undistorted form.", "Charges from +2 to 0 were calculated, in a supercell of 80 atoms whose images lie 9.6 Å apart. There, at one mean-value k-point, away from Γ, VASP relaxed ten defect structures with PBEsol, and then, with r²SCAN, the best at each charge that the defect held. A relaxation stops, often at its first step in the second functional, once it is predicted to gain under 4 meV more in the first or 8 meV in the second, and that gain is counted. One that runs out of steps may have up to 50 meV left. The size correction (after Kumagai and Oba) uses a static permittivity of 7.3 to 9.6 by axis. Of three sites it is on the one that is lowest at a charge of +2, by 0.35 and 1.11 eV in PBEsol. Its other charges were started only there, and on another site its levels may differ.", "Aligned by the mean electrostatic potential, HSE06's valence-band top lies 0.85 eV below r²SCAN's, and its conduction-band bottom 0.29 eV above r²SCAN's, whose gap is 5.38 eV with the supercell's settings. Unless it is said below, a deep level stays put while those edges move, so its depth changes by that edge's shift.", "The level (+2/0) takes more than one electron at once (negative U), and there the charge +1 lies 0.89 eV higher.", "At a charge of +2, one Si atom nearby moves 1.1 Å away from the site, and then has 4 O at 1.60 to 1.71 Å. At a charge of 0, its nearest Si (at first 1.60 Å away) moves about 0.2 Å inwards, and its nearest Ga (at first 1.90 Å away) moves about 0.5 Å inwards.", "These energies put the crystal 13 meV per atom above its competing phases of other formulas, which is within the functional's error, so it is taken as level with them, which narrows the chemical potentials' range or fixes them.", "No run was made at a negative charge, since the search stops where PBEsol shows no level of the defect's own for more electrons, so such a state isn't ruled out.", "O₂ is taken as no richer than at 1000 K and 1 bar, and all else is at 0 K. With the Fermi level less than 2.75 eV above the valence-band top its energy is below zero, so it would form until it had pushed the Fermi level back.", "Only the nearest neighbours are listed, so longer bonds may be left out. HSE06 often makes so wide a gap too narrow, by a few tenths of an eV or, in the widest, by over 2 eV, so levels may lie further from one edge or both than is given, and one just inside the true gap may be missed. The edges' error also passes into the formation energies of charged states, and of those with a shallow or localised carrier.", "Another form of this crystal is 1 meV per atom lower, so this one may be unstable to a distortion that this supercell can't hold."]}, "run_times": {"this_property": ["Our DFT code, r²SCAN single point (20 atoms, 48 k-points): 9 s on 4 vCPUs (AMD EPYC).", "Our DFT code, HSE06 single point with band energies (20 atoms, 30 k-points, bands at 1 k-point): 46 s on 16 vCPUs (AMD EPYC).", "Our DFT code, r²SCAN single point with band energies (20 atoms, 96 k-points, bands at 4 k-points): 13 s on 4 vCPUs (AMD EPYC).", "Our DFT code, r²SCAN DFPT Γ-point phonons, permittivity and Born charges with their ground state (20 atoms, 48 k-points, further k-points of its own for the field's response): 27 s on 16 vCPUs (AMD EPYC).", "pydefect, finite-size charge corrections, 8 runs: 2 to 3 s each on 4 vCPUs, summing to 17 s.", "Its runs, timed or not, include those on the perfect crystal, and any on an element, but not those behind its hull of competing phases."]}}